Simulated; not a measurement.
{"formula": "K2LiTiP2", "space_group": "Ibam", "property": "relaxed structure and formation energy", "method": {"name": "r²SCAN", "program": "dft", "known_error": "On compounds other than oxides and halides in our tests, it missed measured formation enthalpies by 0.06 eV per atom and volumes by 1.6% on average. Its competing phases and elements may have used any of our builds. Put on one zero, their energies agreed within 0.13 meV per atom in nine of ten, but about one magnetic run in fifty ended in another state."}, "notes": ["A learned potential took the relaxation's first steps, and DFT finished it. No distortion of lower symmetry was looked for, except any that an order of spins or orbitals brings, so the crystal may be unstable against one.", "The hull is built from a list of measured and predicted phases of these elements, in the same method. Most of those were relaxed by a learned potential and then loosely by DFT, which in a few left the potential's cell as it was.", "In our tests the cohesive energies of 22 transition metals missed by 0.4 eV per atom on average, and a compound carries its elements' errors in proportion.", "Our list of phases has no other structure of this formula, so none was compared.", "Its gap is called direct or indirect in the zone of the magnetic cell, which is twice as large as the crystal's primitive cell and folds its bands.", "r²SCAN can choose the wrong magnetic order, or give one to a crystal that really has none."], "caution": "Some of these results are doubtful; see the notes after them.", "structure": {"cell": {"a": 6.291, "b": 14.675, "c": 6.199}, "sites": [["K", "8j", 0.2173, 0.1772, 0], ["Li", "4a", 0, 0, 0.25], ["Ti", "4b", 0.5, 0, 0.25], ["P", "8j", 0.2248, 0.4117, 0]], "relaxed_in": "r²SCAN", "before_relaxation": {"source": "a guess, made by putting other elements into another crystal's structure, and relaxing or resizing it with learned potentials", "space_group": "Ibam", "cell": {"a": 6.218, "b": 14.9, "c": 6.155}, "sites": [["K", "8j", 0.2162, 0.1766, 0], ["Li", "4a", 0, 0, 0.25], ["Ti", "4b", 0.5, 0, 0.25], ["P", "8j", 0.223, 0.4126, 0]]}}, "values": {"formation_energy_eV_per_atom": -0.844, "energy_above_hull_meV_per_atom": 0, "cohesive_energy_eV_per_atom": 3.3, "band_gap_eV": 0.69, "gap_is_direct": false, "least_direct_gap_eV": 0.74, "density_g_per_cm3": 2.26, "volume_Å3_per_atom": 23.85, "magnetic_order": "antiferromagnetic", "kind_of_order_is_decided_in_this_method": false, "net_moment_μB_per_formula_unit": 0.0, "dimensions_of_bonding": 3, "is_polar": false, "nearest_neighbours_Å": {"Ti–P": 2.47, "Li–P": 2.66, "K–Li": 3.32}, "neighbours": {"K": "2 Li at 3.32 Å, 5 P at 3.36 to 3.45 Å, 2 Ti at 3.51 Å and 6 K (2 at 3.79, 2 at 3.80 and 2 at 4.13 Å) [1 more P at 3.91 Å]", "Li": "4 P at 2.66 Å, 2 Li at 3.10 Å, 2 Ti at 3.15 Å and 4 K at 3.32 Å [LiP₄ tetrahedron, angles 99 to 122°]", "Ti": "4 P at 2.47 Å, 2 Ti at 3.10 Å, 2 Li at 3.15 Å and 4 K at 3.51 Å [TiP₄ tetrahedron, angles 102 to 117°]", "P": "2 Ti at 2.47 Å, 2 Li at 2.66 Å and 5 K at 3.36 to 3.45 Å"}, "lowest_mixture_of_other_formulas": [{"formula": "K8TiP4", "space_group": "Fd-3m", "share_of_atoms": 0.542, "formation_energy_eV_per_atom": -0.575, "structure_is_by_analogy": true}, {"formula": "Li3P", "space_group": "P6_3/mmc", "share_of_atoms": 0.222, "formation_energy_eV_per_atom": -0.799, "structure_is_from": "the Materials Project"}, {"formula": "TiP", "space_group": "P6_3/mmc", "share_of_atoms": 0.167, "formation_energy_eV_per_atom": -1.314, "structure_is_from": "the Materials Project"}, {"formula": "Ti3P2", "space_group": "Pnma", "share_of_atoms": 0.069, "formation_energy_eV_per_atom": -1.274, "structure_is_by_analogy": true}], "energy_above_that_mixture_meV_per_atom": -47}, "notes_on_the_results": {"notes": ["Through its 4 P, Li shares edges with 2 Li and 2 Ti, and corners with 4 Ti. Through its 4 P, Ti shares edges with 2 Li and 2 Ti, and corners with 4 Li. That count leaves out K.", "The formation energy is relative to bcc K, bcc Li, ω-Ti (lower in r²SCAN than its usual form) and black P (measured enthalpies usually start from red P or else from white P, which lies higher).", "The relaxed crystal is itself among the listed phases, one built by analogy with a form of K₂LiAlP₂.", "The magnetic order is undecided, since the lowest states are too close to rank with confidence.", "Without a U, the gap in r²SCAN of a compound with moments on an open d shell can be several times too narrow."]}, "run_times": {"relaxation_and_ground_state": ["The learned potential PET-MAD, first guess at the structure, which DFT may not use (12 atoms): 9 s on 4 vCPUs (Intel Xeon).", "r²SCAN single point, 7 runs: from 11 s (12 atoms, 48 k-points, light settings) to 41 s (24 atoms, 24 k-points, spin-polarised, light settings) on 4 vCPUs (Intel Xeon), summing to 2.5 min.", "r²SCAN single point, 8 runs (spin-polarised): from 5 s (24 atoms, 32 k-points, light settings) to 37 s (24 atoms, 108 k-points) on 16 vCPUs, summing to 2.1 min.", "r²SCAN relaxation (12 atoms, 64 k-points, spin-polarised, 5 steps): 6 s on 16 vCPUs (AMD EPYC).", "r²SCAN single point (12 atoms, 48 k-points, spin-polarised, light settings): 2.3 min on 4 vCPUs (Intel Xeon).", "r²SCAN single point with band energies, 2 runs (24 atoms, 108 k-points, spin-polarised): 15 s (bands at 36 k-points) and 67 s (bands at 90 k-points) on 16 vCPUs.", "Together these used 76 vCPU-minutes."]}}